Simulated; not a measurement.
{"formula": "GdCr3(BO3)4", "space_group": "R32", "property": "magnetic ordering temperature, exchange couplings and magnons", "method": {"name": "r²SCAN+U (U = 1 eV on Cr) fit to collinear orders' energies, with a classical Monte Carlo", "program": "The DFT code and UppASD 6.0.2", "known_error": "On oxides and fluorides with a U it was mostly too low, and came within a quarter of the measured ordering temperature for 7 of 9 in our first test but only 1 of 11 in a second, where it gave 0.1 to 2 times the measured one, and it was far too high for a ferromagnetic iodide."}, "notes": ["The couplings are from the energies of collinear orders, with the relaxed crystal held. 24 runs were made, in cells of up to 40 atoms. The k-meshes have 24 to 54 points.", "The Curie–Weiss temperature is much rougher than an ordering temperature, and can have the wrong sign where couplings compete.", "A coupling's neighbours are the number of such pairs that an atom of its first site has, on average.", "With a U the couplings and magnons may still be too strong. Classical spins order too low, which can hide that in the temperature.", "The remaining notes are on the crystal's structure and ground state.", "In our tests on oxides, the gap in r²SCAN with a U missed measured ones by 0.5 eV on average, and was about as often too wide as too narrow.", "r²SCAN+U can choose the wrong magnetic order, or give one to a crystal that really has none."], "structure": {"cell": {"a": 9.497, "c": 7.505}, "sites": [["Gd", "3a", 0, 0, 0], ["Cr", "9d", 0.4448, 0, 0], ["B", "3b", 0, 0, 0.5], ["B", "9e", 0.5567, 0, 0.5], ["O", "9e", 0.145, 0, 0.5], ["O", "9e", 0.4112, 0, 0.5], ["O", "18f", 0.0289, 0.8139, 0.1832]], "relaxed_in": "r²SCAN+U (U = 1 eV on Cr)", "starting_structure": "a calculated one from the Materials Project"}, "values": {"curie_temperature_K": 22, "mean_field_temperature_K": 27, "curie_weiss_temperature_K": 18, "model_keeps_the_order": true, "magnon_bandwidth_meV": 8.2, "spin_wave_stiffness_meV_Å2": 13, "exchange_stiffness_pJ_per_m": 0.43, "mean_spins_with_what_they_induce_μB": {"Gd": 7.0, "Cr": 3.0}, "chief_couplings": [{"pair": "Cr–Cr", "distance_Å": 3.1, "neighbours": 2, "J_meV": 0.32}, {"pair": "Cr–Cr", "distance_Å": 4.42, "neighbours": 2, "J_meV": -0.26}, {"pair": "Cr–Cr", "distance_Å": 4.83, "neighbours": 4, "J_meV": 0.6}, {"pair": "Cr–Cr", "distance_Å": 5.33, "neighbours": 2, "J_meV": 0.06}, {"pair": "Cr–Cr", "distance_Å": 6.03, "neighbours": 6, "J_meV": 0.57}, {"pair": "Cr–Cr", "distance_Å": 6.19, "neighbours": 2, "J_meV": -0.01}, {"pair": "Gd–Cr", "distance_Å": 3.75, "neighbours": 6, "J_meV": 0.64}, {"pair": "Gd–Cr", "distance_Å": 4.22, "neighbours": 3, "J_meV": 0.26}, {"pair": "Gd–Cr", "distance_Å": 5.27, "neighbours": 3, "J_meV": -0.01}]}, "measured": ["The measured magnetic order of its Cr atoms is antiferromagnetic, at 4.2 K, by antiferromagnetic resonance, on a single crystal (Bludov et al., arXiv:2005.13045, 2020).", "The measured Néel temperature of its Cr atoms is 7.15 ± 0.5 K, from the heat capacity, on a single crystal (Bludov et al., arXiv:2005.13045, 2020).", "A real order can be non-collinear, or repeat over a longer distance than any of the few arrangements that are calculated."], "ground_state": {"method": "r²SCAN+U", "program": "dft", "energy_above_hull_meV_per_atom": 9, "magnetic_order": "ferromagnetic"}, "notes_on_the_results": {"notes": ["They are fitted to E = −Σ J e·e over pairs of unit vectors, so a positive J favours parallel spins. There are 16 couplings, out to 7.4 Å, which take in those of longer bonds. Of the couplings, 6 are too small to tell from none, and taken as none. The fit has no separate term for one bond within that reach. The fit misses the energies by 0.00 meV per spin, where those energies span 5.0 meV per spin.", "All of one atom's couplings add up to: Gd +4.62, Cr +7.56 meV.", "In the model this order is stable against every small turn, so no spiral, canting or other order lies lower.", "The magnons are from linear spin-wave theory without anisotropy. Their stiffness is the geometric mean of three principal values that run from 7.6 to 17 meV Å².", "With the same couplings, quantum spins that all had one S would have mean-field and Curie–Weiss temperatures (S + 1)/S times as large as these classical ones. But the model's moments differ in size, and if the real spins do too, no such factor holds."]}, "run_times": {"this_property": ["r²SCAN+U single point, 7 runs (spin-polarised): from 17 s (20 atoms, 54 k-points) to 36 s (40 atoms, 3×3×3 k-mesh) on 4 vCPUs (AMD EPYC), summing to 3.2 min.", "r²SCAN+U single point, 17 runs (40 atoms, spin-polarised): from 14 s (24 k-points) to 34 s (3×3×3 k-mesh) on 16 vCPUs (AMD EPYC), summing to 6.0 min.", "UppASD, classical Heisenberg Monte Carlo temperature scan with the model's ground state and spin waves (4 spins and 39 couplings per cell, supercells of some thousands of spins): 14 s on 16 vCPUs (Intel Xeon).", "Together these used 1.9 vCPU-hours."]}}